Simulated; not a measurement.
{"formula": "TaN", "space_group": "P-6m2", "property": "orbital make-up of the electronic states", "method": {"name": "r²SCAN, with Löwdin's projections of the states", "program": "our DFT code", "known_error": "In our tests on 61 crystals, our DFT code and VASP agreed within 0.05 eV on a centre and 1 point on a share nine times in ten, but another choice of orbitals often changes a share by 10 to 60% of itself, and typically moves a centre by 0.1 eV, or by 0.3 for an early metal's d and 0.7 for a metal's p."}, "notes": ["Our DFT code projects the states on free atoms' orbitals, made orthogonal by Löwdin's method, and our own script averages over energy, so counts and shares are approximate.", "A shell's centre is the mean energy of the middle 80% of its filled states, over all its element's atoms, and its marks are the means around their 10% and 90% points. Its count includes its share of the bonds, so a formally empty shell has one too.", "What a shell has below the lowest energy that is counted, as in the 2s bands of N, O and F, is left out, so its count can be short.", "Energies are from the Fermi level, and states are counted down to −12 eV. A shell may have gaps between its marks, so its centre is a mean and needn't be a level. Weight in a distant band can pull a mark far out, and the centre too.", "Densities of states are of both spins, and are converged to about 5%, except beside narrow peaks and in dips. Those at the Fermi level are averaged over about 0.1 eV, so beside a steep edge they take in its tail.", "The rest of the states lies in shells that aren't named, such as most elements' outer s, or in no orbital, as between the atoms. Most metals' empty p shells aren't projected on, so their neighbours' counts and shares take in part of that weight.", "These states are calculated without spin–orbit coupling, which would split Ta 5d.", "The remaining notes are on the crystal's structure and ground state.", "A real form can lie above another if it is made at high pressure or temperature. DFT can also misrank two forms, as r²SCAN puts rutile above anatase, and hcp Co above bcc."], "values": {"filled_shells": {"Ta 5d": {"electrons_per_atom": 3.3, "centre_eV": -3.93, "lower_mark_eV": -7.7, "upper_mark_eV": -1.1}, "N 2p": {"electrons_per_atom": 4.1, "centre_eV": -5.75, "lower_mark_eV": -7.9, "upper_mark_eV": -3.8}}, "states_at_the_fermi_level_per_eV_per_atom": 0.027, "mean_states_per_eV_per_atom_in_ranges_from_the_fermi_level": {"−1.5 to 0 eV": 0.27, "−0.3 to 0 eV": 0.023, "0 to 0.3 eV": 0.031, "0 to 1.5 eV": 0.11}, "shares_at_the_fermi_level_percent": {"Ta 5d": 96, "N 2p": 3, "the rest": 1}, "states_at_the_fermi_level_per_eV_per_atom_of_its_element": {"Ta 5d": 0.051, "N 2p": 0.002}}, "structure": {"cell": {"a": 2.936, "c": 2.885}, "sites": [["Ta", "1a", 0, 0, 0], ["N", "1d", "1/3", "2/3", 0.5]], "relaxed_in": "r²SCAN", "starting_structure": "a measured one from the Crystallography Open Database"}, "ground_state": {"method": "r²SCAN", "program": "our DFT code", "energy_above_hull_meV_per_atom": 22, "magnetic_order": "none"}, "notes_on_the_results": {"notes": ["Within 1.5 eV of the Fermi level the density of states, per eV and atom and averaged over about 0.1 eV, is highest (0.57) at the lower end of that range. Within 1.5 eV of the Fermi level it is lowest (0.020) at −0.05 eV.", "The remaining notes are on the crystal's structure and ground state.", "The crystal lies 22 meV per atom above another structure of this formula, a measured one (COD 2106407) in space group P-62m."]}, "run_times": {"this_property": ["Our DFT code, r²SCAN single point with density of states (2 atoms, 2,352 k-points, 15,548-point k-mesh for the density of states): 8 s on 4 vCPUs (AMD EPYC)."]}}